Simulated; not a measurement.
{"formula": "CaAgSb", "space_group": "Pnma", "property": "lattice thermal conductivity", "of": {"temperature_K": 600}, "method": {"name": "the phonons' Boltzmann equation with three-phonon, four-phonon and isotope scattering, and wave-like tunnelling between branches, on forces from r²SCAN", "program": "The DFT code, phono3py 4.13 and FourPhonon 1.3, with our own scripts for the force constants", "known_error": "In our tests near 300 K, some in PBEsol, crystals that were too anharmonic for this method or had imaginary modes came out at 0.3 to 4 times the measured value."}, "notes": ["Wavevectors q are in the reciprocal axes of the conventional cell.", "The values leave out spin–orbit coupling.", "The remaining notes are on the crystal's structure and ground state.", "A real form can lie above another if it is made at high pressure or temperature. DFT can also misrank two forms, as r²SCAN puts rutile above anatase, and hcp Co above bcc."], "caution": "Some of these results are doubtful; see the notes after them.", "structure": {"cell": {"a": 7.713, "b": 4.586, "c": 8.47}, "sites": [["Ca", "4c", 0.0223, 0.25, 0.1932], ["Ag", "4c", 0.1382, 0.25, 0.5634], ["Sb", "4c", 0.2566, 0.25, 0.8847]], "relaxed_in": "r²SCAN", "starting_structure": "a measured one from the Crystallography Open Database"}, "values": {"conductivity_W_per_m_K": null}, "ground_state": {"method": "r²SCAN", "program": "dft", "energy_above_hull_meV_per_atom": 7, "magnetic_order": "none"}, "notes_on_the_results": {"notes": ["The conductivity isn't settled, since in displacements as large as thermal motion's at 600 K the cubic forces are 32.7% of the harmonic ones, and we trust force constants of the lattice at rest only up to 30%. The fitted force constants give no imaginary phonon.", "Its phonons' widths are on average 15.1% of their frequencies, counting none as over 100%, where we trust this perturbation theory only up to 8%. Without four-phonon scattering, whose calculated rates are unsure once they are so high, the mean width would be 9.0%. The solution itself came to 0.35 W/(m K), as a mean over directions. That and the figures below may be far off, and count as no values. In our tests, crystals that were too anharmonic mostly came out at 0.4 to 0.9 times their measured conductivities, but CuI at 4 times. The force constants were fitted to the forces in 118 randomly displaced supercells, with Born charges found by perturbation theory with r²SCAN.", "By direction, the solution came to 0.35 W/(m K) along a, 0.34 along b and 0.37 along c.", "The heat capacity is 1.65 MJ/(m³ K). In displacements as large as classical thermal motion's, the cubic forces are 33% of the harmonic ones. The strongest bonds set that figure, which says little of a loosely held atom. Over all the modes, most of which carry little heat, the phonons' widths are on average 15.1% of their frequencies, and would be 9.0% without four-phonon scattering. Four-phonon collisions make 37% of the scattering of those that carry the heat.", "Half of the heat is carried by phonons below 29 cm⁻¹, and nine tenths below 168, in a spectrum that reaches 210. Half is carried by free paths of over 3.1 nm, in modes that hold 0.55% of the heat capacity. Half is carried by phonons that are faster than 1.7 km/s, and half by those that live longer than 1.6 ps. These medians follow whichever modes still carry the heat, so more scattering can raise them.", "By frequency, in steps of 20 cm⁻¹ from zero, the shares of the heat are 30, 28, 9, 10, 2, 4, 4, 2, 5 and 7%, with 1% above 200. By branch, counted from the lowest at each wavevector, the first 6 carry 17, 29, 13, 2, 2 and 2%, and the other 30 together 36%.", "These are the 8 modes with the largest shares of the heat on this mesh of 637 wavevectors, each with its number of equivalent wavevectors, its frequency, speed and lifetime, and their joint share: branch 2 at q = (1/7, 1/13, 0), ×4, 19 cm⁻¹, 2.0 km/s, 16 ps, 5.0%; branch 2 at q = (0, 0, 1/7), ×2, 14 cm⁻¹, 2.3 km/s, 20 ps, 4.3%; branch 2 at q = (0, 1/13, 0), ×2, 14 cm⁻¹, 2.4 km/s, 14 ps, 3.4%; branch 2 at q = (1/7, 1/13, 1/7), ×8, 23 cm⁻¹, 2.1 km/s, 5.1 ps, 2.9%; branch 3 at q = (1/7, 0, 0), ×2, 24 cm⁻¹, 3.6 km/s, 5.0 ps, 2.9%; branch 3 at q = (0, 0, 1/7), ×2, 22 cm⁻¹, 3.7 km/s, 5.2 ps, 2.9%; branch 2 at q = (1/7, 0, 1/7), ×4, 19 cm⁻¹, 2.1 km/s, 6.9 ps, 2.2%; branch 1 at q = (0, 1/13, 0), ×2, 11 cm⁻¹, 1.9 km/s, 16 ps, 2.2%. The modes nearest Γ also stand for the longer waves that the mesh misses, so their shares, and those of the lowest frequencies, depend on the mesh. The four-phonon rates are sampled at random, so the lifetime and share of a mode that is scattered mostly that way can be far off.", "It would be 51% higher without four-phonon scattering, the same with one isotope of each element, and the same by relaxation times. Tunnelling between modes gives 46% of it, or 0.16 W/(m K), which is left out of the shares of the heat above. Our own correction for the longest sound waves, which phono3py's mesh samples poorly, gives 8% of the conductivity. In grains of 100 nm, whose walls scatter every phonon, it is 0.33 W/(m K), or 94% as much. Of the heat in those grains, tunnelling aside, half is carried below 34 cm⁻¹ and nine tenths below 172, and the lowest three branches carry 55%. With the bulk crystal's tunnelling, the conductivity within such a grain is 0.33 W/(m K) along a, 0.33 along b and 0.35 along c. Tunnelling isn't calculated again for the mean values without four-phonon scattering, with one isotope of each element and in grains, but is held at 0.16 W/(m K).", "By the fitted force constants, the lowest optical mode at Γ is 38 cm⁻¹, with 70% of its kinetic energy on Ag and 26% on Sb; and the lowest mode of the waves that double the cell, at q = (1/2, 0, 0), is 32 cm⁻¹, with 58% of its kinetic energy on Ag and 35% on Sb. Under 40 cm⁻¹ the fit can be off by tens of cm⁻¹, and can hide a weak instability.", "At 600 K its phonons are strongly damped. Heat then also shifts their frequencies, which is left out, and can change the value by a third or more.", "A separate calculation of its harmonic spectrum, by frozen waves, found no imaginary mode at its own wavevectors.", "The remaining notes are on the crystal's structure and ground state.", "The crystal lies 7 meV per atom above another structure of this formula, one built by analogy with a form of CaAgAs, in space group P-62m.", "In r²SCAN, a gap as narrow as this crystal's is often half the real one, or less."]}, "run_times": {"this_property": ["Drawing of randomly displaced supercells: 1 s on 4 vCPUs (Intel Xeon).", "r²SCAN single point, 122 runs: from 20 s (36 atoms, 18 k-points) to 2.4 min (60 atoms, 40 k-points) on 16 vCPUs (AMD EPYC), summing to 1.7 h.", "r²SCAN DFPT permittivity and Born charges with their ground state (12 atoms, 144 k-points, further k-points of its own for the field's response): 3.4 min on 16 vCPUs (AMD EPYC).", "phono3py and FourPhonon, phonon Boltzmann transport with three-phonon scattering and randomly sampled four-phonon processes, after a fit of force constants to given forces (12 atoms, 637 three-phonon q-points): 2.6 min on 16 vCPUs (AMD EPYC).", "Together these used 29 vCPU-hours."]}}